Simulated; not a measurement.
{"formula": "AgBi2CuO2Se2", "space_group": "P-4m2", "property": "refractive index and optical absorption", "method": {"name": "r²SCAN by independent particles, moved to HSE06's gap, without excitons, local fields, phonons or spin–orbit coupling", "program": "dft", "known_error": "In our tests on 54 crystals with direct gaps over 1.2 eV, it missed the refractive index measured below the gap by 3% on average, while Abbe numbers were about a quarter too high, and absorption near the edge was often only half the measured."}, "notes": ["If p, d or f levels of Bi form a band edge, spin–orbit coupling mixes them, which can shrink the spread between polarisations.", "The onsets share the error of HSE06's gap. In our tests on 56 compounds of Tl, Pb or Bi, HSE06 without spin–orbit coupling missed the measured gap by 0.5 eV on average, and was usually too wide.", "The remaining notes are on the crystal's structure and ground state.", "r²SCAN binds monovalent Cu in oxides too weakly against divalent Cu and the metal, by about 0.1 eV for each Cu atom in our test against measurement. So it makes Cu₂O unstable against CuO and Cu, though the real one is stable.", "The ground state's two gaps alone don't show whether spin–orbit coupling has inverted the bands.", "r²SCAN puts Cu's and Ag's filled d levels too high, so such a compound's gap is typically 0.6 to 1.1 eV too narrow, and can close.", "With spin–orbit coupling a gap in r²SCAN is usually too narrow, unless the bands are inverted, so it needn't be nearer the real one than the gap without."], "caution": "Some of these results are doubtful; see the notes after them.", "values": {"refractive_index_at_long_wavelengths": 3.23, "electronic_permittivity": 10.4, "refractive_index_at_589_nm": 3.91, "refractive_index_at_589_nm_by_polarisation": {"across c": 3.97, "along c": 3.81}, "birefringence_at_long_wavelengths": 0.119, "birefringence_at_589_nm": 0.16, "abbe_number": null, "onset_of_direct_absorption_at_1_per_μm_eV": 1.39, "onset_above_band_gap_eV": 0.24, "onset_of_direct_absorption_at_10_per_μm_eV": 2.23, "direct_absorption_at_589_nm_per_μm": 4.3, "efficiency_of_an_ideal_solar_cell_0.5_μm_thick_by_direct_absorption_percent": 25.1}, "structure": {"cell": {"a": 3.949, "c": 9.36}, "sites": [["Ag", "1a", 0, 0, 0], ["Bi", "2g", 0, 0.5, 0.367], ["Cu", "1b", 0.5, 0.5, 0], ["O", "1c", 0.5, 0.5, 0.5], ["O", "1d", 0, 0, 0.5], ["Se", "2g", 0, 0.5, 0.8104]], "relaxed_in": "r²SCAN", "starting_structure": "a calculated one from the Open Quantum Materials Database"}, "ground_state": {"method": "r²SCAN", "program": "dft", "energy_above_hull_meV_per_atom": 27, "magnetic_order": "none"}, "notes_on_the_results": {"notes": ["Every transition is moved up by 0.54 eV, which makes the least direct gap 1.35 eV, as in HSE06. The band gap in HSE06 is 1.15 eV, and without phonons nothing is absorbed between the two.", "The transition across r²SCAN's least direct gap, at Z, is allowed: its Kane energy 2|p|²/m is 2.00 eV, as a mean over polarisations (3.0 across c and 0.00 along c). That is summed over the 2 transitions within about 0.03 eV of the lowest.", "Some polarisation reaches 1 per μm at 1.37 eV, and at 1.99 eV all of them do, a spread of 0.62 eV. By axis, it is first reached at 1.37 eV across c and 1.99 eV along c.", "Up to 8 eV, the mean ε₂, smoothed, has peaks of 9.6 at 2.6 eV, 9.7 at 3.5 eV and 14 at 4.7 eV.", "Light of 589 nm lies above the direct gap, so the index there is the real part of a complex one, which we haven't tested and which can change fast with the wavelength. The mean index rises by 0.3250 from 656 to 486 nm, for an Abbe number of 9.0, which doesn't count, since the crystal absorbs at or near those wavelengths.", "Sunlight (AM1.5G) offers 42.5 mA/cm² above the band gap of 1.15 eV, of which a film 500 nm thick on a mirror, with no reflection at its front, absorbs 32.1 by direct transitions. With only the radiative loss of a perfect absorber with that gap, a film's efficiency would be 25.1%.", "Spin–orbit coupling, which is left out, narrows the least direct gap by 0.42 eV, and may move the onsets by as much. The absorption at 589 nm could then be much stronger. A solar cell's efficiency could be far from this one."]}, "run_times": {"this_property": ["HSE06 single point with band energies (8 atoms, 147 k-points, bands at 5 k-points): 35 s on 16 vCPUs (AMD EPYC).", "r²SCAN single point with independent-particle optics, 2 runs (8 atoms, 256 k-points): 31 s (1 k-point for the optics, 12 empty bands) and 4.0 min (30 empty bands) on 4 vCPUs (AMD EPYC).", "Together these used 28 vCPU-minutes."]}}